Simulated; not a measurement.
{"formula": "Cd2TeSe", "space_group": "P-4m2", "property": "point defect", "of": {"defect": "Se on Te's site"}, "method": {"name": "DD-RSH-CAM supercell at one k-point, with the atoms held where r²SCAN+rVV10 left them after a search in PBEsol, and corrected for its size", "program": "VASP 6.6.1, with our DFT code for the band gap and the permittivities, and pydefect 0.10.1 for the correction", "known_error": "This sort of defect wasn't checked systematically, but donors' levels deeper than 0.1 eV were 0.4 eV from measured ones on average, and anion vacancies' 0.2 eV."}, "notes": ["Charges from +2 to −2 were calculated, in a supercell of 48 atoms whose images lie 11.8 Å apart. There, at one mean-value k-point, away from Γ, VASP relaxed 15 defect structures with PBEsol, and then, with r²SCAN+rVV10, the best at each charge that the defect held. A relaxation stops, often at its first step in the second functional, once it is predicted to gain under 4 meV more in the first or 8 meV in the second, and that gain is counted. One that runs out of steps may have up to 50 meV left. The size correction (after Kumagai and Oba) uses a static permittivity of 10.3 to 10.4 by axis.", "An electron that might trap itself beside it wasn't sought. Only the nearest neighbours are listed, so longer bonds may be left out.", "The remaining notes are on the crystal's structure and ground state.", "Without spin–orbit coupling, a narrow gap in r²SCAN+rVV10 of a compound of Sb, Te, Hg or Tl can be too wide as well as too narrow.", "With spin–orbit coupling a gap in r²SCAN+rVV10 is usually too narrow, so it needn't be nearer the real one than the gap without."], "values": {"host_band_gap_eV": 1.76, "stable_charges": [0], "transition_levels": []}, "structure": {"cell": {"a": 4.47, "c": 6.284}, "sites": [["Cd", "2g", 0, 0.5, 0.2679], ["Te", "1a", 0, 0, 0], ["Se", "1c", 0.5, 0.5, 0.5]], "relaxed_in": "r²SCAN+rVV10", "starting_structure": "a calculated one from the Materials Project"}, "ground_state": {"method": "r²SCAN+rVV10", "program": "our DFT code", "energy_above_hull_meV_per_atom": 15, "magnetic_order": "none"}, "notes_on_the_results": {"notes": ["VASP then ran DD-RSH-CAM on one of the defect's structures and on the perfect cell, with the atoms held. Those are the states that were stable in r²SCAN or might become so, and the hybrid hasn't tested any other charge. The valence-band top is the perfect cell's highest level, moved by r²SCAN's step from its k-point to the true top, and the gap of 1.8 eV is DD-RSH-CAM's by our DFT code. These values leave out spin–orbit coupling, which narrows the ground state's gap by 0.22 eV. DD-RSH-CAM's share of exact exchange falls from 100% at short range to 14% at long range, which is the inverse of the crystal's electronic permittivity, and is half way between at 0.4 Å.", "The defect is neutral at every Fermi level, with no level found in the gap. No positive state was found to be stable in the gap. No negative state was found to be stable in the gap.", "Counting from the valence-band top, the study from r²SCAN+rVV10's energies, in HSE06's gap of 1.4 eV, has no level in the gap.", "At a charge of 0, it has 4 Cd at 2.67 Å, where Te had 4 Cd at 2.80 Å."]}, "run_times": {"this_property": ["Our DFT code, r²SCAN DFPT permittivity and Born charges with their ground state (4 atoms, 245 k-points, 1,296-point k-mesh for the density and further k-points of its own for the field's response): 49 s on 4 vCPUs (Intel Xeon 6975P-C).", "Our DFT code, RPA@r²SCAN dielectric matrix at one q-point with its ground state (4 atoms, 4 k-points, 1,127 empty bands, 150 eV screening cutoff): 8 s on 16 vCPUs (AMD EPYC).", "Our DFT code, DD-RSH-CAM single point (4 atoms, 108 k-points): 25 s on 16 vCPUs (AMD EPYC).", "Our DFT code, r²SCAN single point, 2 runs (4 atoms): 7 s (72 k-points) and 9 s (294 k-points) on 4 vCPUs (AMD EPYC).", "Our DFT code, r²SCAN single point with band energies, 3 runs (4 atoms, 245 k-points): from 7 s (bands at 3 k-points) to 16 s (bands at 100 k-points) on 4 vCPUs (AMD EPYC), summing to 33 s.", "Our DFT code, HSE06 single point (4 atoms, 108 k-points): 19 s on 16 vCPUs (AMD EPYC).", "Our DFT code, r²SCAN DFPT Γ-point phonons, permittivity and Born charges with their ground state (4 atoms, 245 k-points, 1,296-point k-mesh for the density and further k-points of its own for the field's response): 25 s on 16 vCPUs (AMD EPYC).", "pydefect, finite-size charge corrections, 13 runs: 1 to 3 s each on 4 vCPUs (AMD EPYC), summing to 27 s.", "Its runs, timed or not, include those on the perfect crystal, and the semilocal search for the defect's structures."]}}